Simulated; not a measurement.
{"step": "SiBr2I2* → SiBr2I* + I*", "face": "NbSi₂(10-12)", "about": "Part of a network of reactions for the thermal atomic layer deposition of NbSi2 on itself. The slab was cut from the crystal at rev-vdW-DF2's lattice (a = 4.810, c = 6.607 Å), and is 7.6 Å thick, with its lowest 52% of atoms held and Si outermost. In rev-vdW-DF2 it had the lowest surface energy, by only 1 to 3%, of 24 endings of 6 low-index faces that aren't polar, each in its smallest cell, at chemical potentials midway between those of the film's equilibria with its two neighbouring solids. In rev-vdW-DF2's tests of this slab with Cl, CO and an adatom, a finer k-mesh than the energies' moved an energy of adsorption by up to 0.006 eV (0.5%), a wider cell (where the site was the same) by 0.01 eV (1.0%), and more held layers by 0.03 eV (2.5%), where the percentages are of those energies' mean size.", "method": "Plane-wave PAW DFT in our DFT code. rev-vdW-DF2 made the structures and vibrations, from starts that learned potentials proposed, and r²SCAN+rVV10, optB88-vdW and RPBE are single points on those structures. optB88-vdW is close kin to rev-vdW-DF2, so their agreement shows little, and RPBE has no dispersion, so it binds large fragments too weakly. A star marks what is adsorbed. Each fragment is alone in its cell on a clean face, where a film that grows is crowded and rough. Energies are electronic, with no zero-point energy unless they say so. The slab is Nb27Si60, with its lowest 45 atoms held, in a cell of 1.53 nm² by 27.5 Å, with a dipole correction. Its k-mesh is 2×2 shifted for structures and 3×3 shifted for energies, which are extrapolated from a Gaussian smearing of 0.2 eV. Each energy had a search for lower electronic states. rev-vdW-DF2's also tested for a magnet, and the other methods have spin only where it found one. Wavenumbers are with the slab held still, so by the reduced mass the stretch of a bond to one of its atoms is too low, by up to about half where that atom is much the lighter. Reactants and products are each at their lowest found, and apart, from runs that aren't among those timed here. For a metal complex that any cycle doses, a whole silane, H2, O2, O3 and N2O, that is only among the forms in which it lands from the gas. Free molecules and solids were relaxed in rev-vdW-DF2 too, in cells and meshes of their own, and each method has one cutoff for them and the slab. Atoms count as bonded within 1.22 times the sum of their covalent radii plus 0.1 Å, and hollows of different stacking aren't told apart.", "search": "The learned potential PET-MAD began 18 scans and 40 guesses with the bonds half made, and refined the lowest, which it also tried at 24 other places. Another learned potential climbed from 32 copies of the lowest tops. DFT tried 4 of the lowest paths, and a lower one may exist. Moves between sites and conformers are taken to be faster than the step. One calculator jumped between all these structures, which is the likely cause of any warning on its trajectory's energy.", "known_errors": ["Against 15 barriers of small molecules on Ru, Rh, Ir and NiAl, derived from measurements (three are those of functionals that match molecular beams, one of them RPBE), the mean absolute error was 0.41 eV (46% of the mean size) in rev-vdW-DF2, 0.50 (55%) in r²SCAN+rVV10, 0.35 (39%) in optB88-vdW and 0.16 (18%) in RPBE. On average rev-vdW-DF2 put the 7 from the gas 0.56 eV (77%) too low, the 5 splittings on the surface 0.29 eV (31%) too low and the 3 recombinations 0.28 eV (22%) too high. In rev-vdW-DF2, 29 differences between them of over 0.2 eV (0.87 on average) were 58% off, and 86% had the right sign. So rev-vdW-DF2 missed our pass mark (0.2 eV and 25%, with differences under 50% off and 85% right in sign). RPBE met it. Trends between faces are barely tested. No measured case had a halogen, a precursor or a large ligand, or was on Mo or a silicide.", "A random 162 steps were searched again on PET-MAD alone, about three times as hard and from another seed. In rev-vdW-DF2 its top was over 0.1 eV lower (about 14% of a typical barrier) in 24, and that much higher in 11. Only 10 of the lower ones were converged saddles that lead to the products, and those were at most 0.5 eV lower.", "As a test of the program alone, VASP made r²SCAN+rVV10 single points on the same structures for 1099 steps of smaller fragments without spin. Its barriers differed from our DFT code's by a mean 0.004 eV (0.6% of their mean size), and by at most 0.03."], "outcome": "The top is a saddle that was converged on DFT's forces, with a negative curvature along its mode. DFT relaxations from its two sides gave the structures before and after it. Those could stop at 0.05 eV/Å, so either may be a shelf and no true minimum.", "top_above_the_reactants_eV": {"rev-vdW-DF2": 0.0, "r²SCAN+rVV10": 0.11, "optB88-vdW": 0.01, "RPBE": 0.03, "range": "0.11 eV, of values near zero (0.11 eV without RPBE)"}, "top_above_the_free_molecule_eV": {"rev-vdW-DF2": -0.78, "r²SCAN+rVV10": -0.63, "optB88-vdW": -0.83, "RPBE": 0.36, "range": "1.19 eV, 183% of their mean size (0.20 eV without RPBE)", "signs": "differ, but only by RPBE's"}, "reaction_energy_eV": {"rev-vdW-DF2": -1.68, "r²SCAN+rVV10": -1.69, "optB88-vdW": -1.58, "RPBE": -1.33, "range": "0.36 eV, 23% of their mean size (0.11 eV without RPBE)", "signs": "agree"}, "rates": {"about": "By transition-state theory, at kT/h over the highest in free energy of the top and the two sides, with no tunnelling, diffusion or count of equivalent paths. Where two fragments meet, a constant is per site, and is to be multiplied by both coverages. The adsorbate's atoms vibrate harmonically on a rigid slab, with imaginary modes and those under 50 cm⁻¹ raised to that, which understates the entropy of what is loosely bound.", "°C": [200, 300, 400], "forward": {"rev-vdW-DF2_zero_point_change_to_the_top_eV": -0.02, "rev-vdW-DF2_prefactor_over_the_top_at_300_°C_per_s": "4.1e+12", "log10_rate_constant_per_s": {"rev-vdW-DF2": [12.8, 12.7, 12.7], "r²SCAN+rVV10": [11.6, 11.8, 11.9], "optB88-vdW": [12.7, 12.7, 12.7], "RPBE": [12.4, 12.5, 12.5], "range": [1.2, 0.9, 0.8], "range_without_RPBE": [1.2, 0.9, 0.8]}}, "backward": {"rev-vdW-DF2_zero_point_change_to_the_top_eV": 0.0, "rev-vdW-DF2_prefactor_over_the_top_at_300_°C_per_s": "4.0e+12", "log10_rate_constant_per_s": {"rev-vdW-DF2": [-5.3, -2.1, 0.1], "r²SCAN+rVV10": [-6.5, -3.2, -0.8], "optB88-vdW": [-4.3, -1.3, 0.8], "RPBE": [-1.9, 0.6, 2.4], "range": [4.6, 3.8, 3.2], "range_without_RPBE": [2.2, 1.9, 1.6]}}, "from_the_gas": {"about": "Of an ideal gas that is trapped at every collision, and then either leaves or takes this step, on 15 sites a nm².", "collisions_per_site_and_s_at_10_Pa": [3800.0, 3500.0, 3200.0], "log10_chance_per_collision": {"rev-vdW-DF2": [0.0, 0.0, -0.1], "r²SCAN+rVV10": [0.0, -0.1, -0.4], "optB88-vdW": [0.0, 0.0, 0.0], "RPBE": [-9.2, -8.3, -7.7], "range": [9.2, 8.3, 7.7], "range_without_RPBE": [0.0, 0.1, 0.4]}}}, "in_rev-vdW-DF2": {"apart": {"SiBr2I2*": "I to 1 Nb and 1 Si", "SiBr2I*": "Si to 1 Nb; I to 1 Nb and 1 Si", "I*": "I to 1 Nb and 1 Si"}, "along_the_path": {"before": {"eV_against_the_top_on_the_structures_mesh": -0.02, "parting_Si2–I4_Å": 2.61, "bonded": "I to 1 Nb and 1 Si"}, "top": {"eV_against_the_top_on_the_structures_mesh": 0.0, "parting_Si2–I4_Å": 2.8, "bonded": "I to 1 Nb and 1 Si; I to 1 Si"}, "after": {"eV_against_the_top_on_the_structures_mesh": -0.16, "parting_Si2–I4_Å": 3.62, "bonded": "I to 1 Nb and 1 Si; I to 1 Si"}}, "at_the_top": {"bonds_to_the_slab_Å": {"I4–Si(s)": [2.81], "I4–Nb(s)": [2.91], "I5–Si(s)": [3.01]}, "own_bonds_Å": {"Br1–Si2": 2.27, "Si2–Br3": 2.26, "Si2–I4": 2.8, "Si2–I5": 2.58}, "bader_charge_e": -0.32, "bader_charges_e": {"Br1": -0.61, "Si2": 1.44, "Br3": -0.6, "I4": -0.24, "I5": -0.32}, "work_function_eV": {"clean": 4.98, "with_it": 4.9}, "d_band_centre_of_the_bonded_atoms_when_clean_eV": 0.64, "largest_move_of_a_slab_atom_Å": 0.22, "wavenumbers_cm-1": "22i 18 21 26 35 45 52 66 76 83 106 124 275 363 414", "structure_Å": "Br1 0.00 0.00 2.92; Si2 -1.35 -1.67 3.65; Br3 -1.33 -1.77 5.90; I4 -3.67 -1.73 2.08; I5 -0.23 -3.83 2.78; Nb(s) -2.80 -1.40 -0.67; Si(s) -5.20 -2.63 -0.09; Si(s) -1.01 -3.15 -0.05"}}, "notes": ["SiBr2I2* is taken as it lands from the gas, with no full bond from its Si to the slab. A form with one may be much lower, and may be the one in which it lands on another face.", "In RPBE the reactant lies above the free molecule at this structure, so that method's rates here mean little."], "run_times": ["a search for a fragment's poses with the learned potential PET-MAD (92 atoms): 442 s on 16 vCPUs (AMD EPYC).", "a search for a step's saddles with the learned potential PET-MAD (92 atoms): 1,586 s on 16 vCPUs (AMD EPYC).", "rev-vdW-DF2 search for a saddle and its ends in our DFT code, with the learned potential PET-MAD choosing the steps, 2 runs (92 atoms): 559 to 2,282 s each on 16 vCPUs (AMD EPYC).", "rev-vdW-DF2 relaxation of a slab in our DFT code (87 atoms): 33 s on 16 vCPUs (AMD EPYC).", "rev-vdW-DF2 single point on a slab in our DFT code, with a search for lower electronic states, 3 runs (87 to 92 atoms): 26 to 488 s each on 16 vCPUs (AMD EPYC, Intel Xeon).", "r²SCAN+rVV10 single point on a slab in our DFT code, with a search for lower electronic states, 2 runs (87 to 92 atoms): 160 to 167 s each on 16 vCPUs (AMD EPYC).", "optB88-vdW single point on a slab in our DFT code, with a search for lower electronic states, 2 runs (87 to 92 atoms): 63 to 109 s each on 16 vCPUs (AMD EPYC, Intel Xeon).", "RPBE single point on a slab in our DFT code, with a search for lower electronic states, 2 runs (87 to 92 atoms): 49 to 75 s each on 16 vCPUs (AMD EPYC, Intel Xeon).", "searches for saddles and their ends with a learned potential, and not DFT (92 atoms): 28 s on one shared H100.", "rev-vdW-DF2 force constants of an adsorbate by finite differences in our DFT code (92 atoms): 586 s on 16 vCPUs (AMD EPYC)."]}